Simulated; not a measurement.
{"formula": "RbAg3Te2", "space_group": "C2/m", "property": "spin–orbit splittings at the band edges", "method": {"name": "r²SCAN with spin–orbit coupling", "program": "dft", "known_error": "In our tests on 11 semiconductors with no atom heavier than tellurium, r²SCAN's split-off energies were typically 5% under the measured ones (in Carrier and Wei, arXiv:cond-mat/0403409), while its gaps are usually too narrow, and its spin splittings have had only one test against measurement (Sakano et al., arXiv:1205.3005)."}, "notes": ["The bands, and so the gap, were made self-consistent with spin–orbit coupling, with no atom moved.", "The crystal has an inversion, which with time reversal keeps every level twofold, so no band's spins are split.", "Coordinates of k are in the reciprocal axes of the conventional cell.", "The remaining notes are on the crystal's structure and ground state.", "r²SCAN+rVV10 puts Cu's and Ag's filled d levels too high, so such a compound's gap is typically 0.6 to 1.1 eV too narrow, and can close."], "structure": {"cell": {"a": 17.41, "b": 4.559, "c": 9.2, "beta": 112.73}, "sites": [["Rb", "4i", 0.1348, 0, 0.0473], ["Ag", "4i", 0.0613, 0, 0.4134], ["Ag", "4i", 0.3078, 0, 0.5408], ["Ag", "4i", 0.4144, 0, 0.3751], ["Te", "4i", 0.2019, 0, 0.7035], ["Te", "4i", 0.4781, 0, 0.7779]], "relaxed_in": "r²SCAN+rVV10", "starting_structure": "a measured one from the Crystallography Open Database"}, "values": {"r²SCAN_gap_without_the_coupling_eV": 0.62, "r²SCAN_gap_with_the_coupling_eV": 0.54, "valence_top_at": "near k = (0.11, 0, −0.31)", "conduction_bottom_at": "Γ", "valence_spin_splitting_meV": 0, "valence_spin_splitting_coefficient_α_eV_Å": 0, "conduction_spin_splitting_meV": 0, "conduction_spin_splitting_coefficient_α_eV_Å": 0}, "ground_state": {"method": "r²SCAN+rVV10", "program": "dft", "energy_above_hull_meV_per_atom": 0, "magnetic_order": "none"}, "notes_on_the_results": {"notes": ["Without the coupling, neither edge is a threefold level that lies clear of the other bands, so no split-off energy is given."]}, "run_times": {"this_property": ["r²SCAN single point, 2 runs (12 atoms): 7 s (36 k-points) and 18 s (108 k-points) on 4 vCPUs (Intel Xeon 6975P-C).", "r²SCAN single point with band energies (12 atoms, 80 k-points, bands at 113 k-points): 16 s on 16 vCPUs (AMD EPYC).", "r²SCAN single point with band energies (12 atoms, 80 k-points, bands at 16 k-points): 21 s on 4 vCPUs (Intel Xeon 6975P-C).", "r²SCAN+SOC single point with band energies (12 atoms, 48 k-points, with a search for the band edges over many further k-points): 25 s on 16 vCPUs (AMD EPYC).", "Together these used 14 vCPU-minutes."]}}